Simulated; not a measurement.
{"formula": "Fe7C3", "space_group": "Pnma", "property": "relaxed structure and ground state", "method": {"name": "LDA", "program": "dft", "in_general": "The crystal is relaxed with density functional theory in a plane-wave PAW code, using LDA, the local density approximation, with spin. DFT starts from a learned potential's guess (PET-MAD or PET-OMat) where that lies near the starting structure, and from the starting structure too where the guess goes far. A few collinear magnetic orders are tried wherever a moment survives, and the relaxation keeps the starting symmetry unless such an order lowers it. All this is at 0 K, for perfectly ordered crystals, without zero-point energy, spin–orbit coupling, a Hubbard U or long-range dispersion forces.", "caveats": ["Its PAW files were made for PBE, and in tests two programs' LDA formation energies typically differed by 0.01 eV per atom, and by 0.02 in oxides."]}, "structure": {"cell": {"a": 4.393, "b": 6.653, "c": 11.385}, "sites": [["Fe", "4c", 0.0766, 0.25, 0.1261], ["Fe", "4c", 0.2765, 0.25, 0.9106], ["Fe", "4c", 0.2998, 0.25, 0.7004], ["Fe", "8d", 0.0571, 0.064, 0.308], ["Fe", "8d", 0.2504, 0.5643, 0.0158], ["C", "4c", 0.4683, 0.25, 0.0603], ["C", "8d", 0.0448, 0.0274, 0.8542]], "relaxed_in": "LDA", "starting_structure": "a calculated one from the Materials Project", "before_relaxation": {"space_group": "Pnma", "cell": {"a": 4.517, "b": 6.857, "c": 11.762}, "sites": [["Fe", "4c", 0.077, 0.25, 0.1279], ["Fe", "4c", 0.2754, 0.25, 0.9123], ["Fe", "4c", 0.3022, 0.25, 0.6994], ["Fe", "8d", 0.058, 0.0637, 0.309], ["Fe", "8d", 0.2476, 0.5663, 0.0162], ["C", "4c", 0.4674, 0.25, 0.0613], ["C", "8d", 0.0436, 0.0261, 0.8521]]}}, "values": {"volume_Å3_per_atom": 8.32, "density_g_per_cm3": 8.52, "formation_energy_eV_per_atom": 0.008, "band_gap_eV": 0.0, "magnetic_order": "ferromagnetic", "net_spin_moment_μB_per_formula_unit": 7.71, "largest_atomic_spin_moment_μB": 1.25}, "notes_on_the_results": {"notes": ["Relaxed Fe₇C₃: space group Pnma, 40 atoms in the primitive cell, 8.32 Å³ per atom, 8.52 g/cm³", "Neighbours: Fe1 has 3 C (1 at 1.88 and 2 at 1.93 Å) and 11 Fe at 2.41 to 2.70 Å. Fe2 has 3 C (1 at 1.90 and 2 at 1.91 Å) and 12 Fe at 2.39 to 2.75 Å. Fe3 has 2 C at 1.93 Å (100° apart) and 11 Fe at 2.39 to 2.62 Å [2 more C at 2.55 Å]. Fe4 has 3 C (1 at 1.92, 1 at 1.98 and 1 at 1.99 Å) and 11 Fe at 2.41 to 2.70 Å. Fe5 has 4 C at 1.95 to 2.35 Å and 11 Fe at 2.38 to 2.75 Å. C1 has 8 Fe (6 at 1.88 to 1.98 and 2 at 2.35 Å). C2 has 7 Fe at 1.91 to 2.14 Å.", "Formation energy: 0.008 eV per atom, from hcp Fe (space group P6_3/mmc; LDA puts this form 160 meV per atom lower than bcc Fe) and graphite (space group P6_3/mmc).", "Magnetism: ferromagnetic, with a net moment of 7.71 μB per formula unit (μ₀M = 1.080 T). The moments within atomic spheres, whose radii are about 0.4 of each atom's shortest bond and so grow with it, are Fe1 0.99, Fe2 0.60, Fe3 0.84, Fe4 1.25, Fe5 1.24, C1 −0.05, C2 −0.06 μB.", "This is the lowest state found from 39 collinear starts. On the structure relaxed from parallel spins, rougher runs with fewer k-points give the states these energies in meV per Fe, by the share of pairs that are opposed: parallel, 0; none of Fe5–Fe5 at 2.38 Å, all of Fe2–Fe3 at 2.39 Å and none of Fe1–Fe5 at 2.49 Å, +14.4; half of Fe5–Fe5 at 2.38 Å, none of Fe2–Fe3 at 2.39 Å and none of Fe1–Fe5 at 2.49 Å (0.3 to 1.2 μB on Fe), +17.0; all of Fe5–Fe5 at 2.38 Å, none of Fe2–Fe3 at 2.39 Å and all of Fe1–Fe5 at 2.49 Å (0.3 to 1.1 μB on Fe), +18.9. With each relaxed and with the full k-points, the best other state lies 12.1 meV per Fe higher. The list leaves out further states, from +19.2 up.", "Band gap (LDA): none, so it is a metal. The density of states at the Fermi level, averaged over about 0.1 eV, is 1.15 per eV per atom. Its spin polarisation is 12%, in favour of the majority spin."]}, "run_times": {"this_calculation": ["The learned potential PET-OMat, first guess at the structure, which DFT may not use (40 atoms): 9 s on 4 vCPUs (AMD EPYC).", "LDA single point, 2 runs (40 atoms): 44 s (96 k-points, light settings) and 48 s (24 k-points, spin-polarised) on 4 vCPUs.", "LDA single point, 15 runs (40 atoms, spin-polarised): from 26 s to 2.4 min (both of those: 96 k-points, light settings) on 16 vCPUs (AMD EPYC), summing to 15 min.", "LDA relaxation, 3 runs (40 atoms, spin-polarised): from 74 s (96 k-points, 8 steps) to 2.1 min (126 k-points, 9 steps) on 16 vCPUs, summing to 4.8 min.", "LDA single point, 21 runs (40 atoms, spin-polarised, light settings): from 40 s to 6.4 min (both of those: 96 k-points) on 16 vCPUs, summing to 47 min.", "LDA single point, 6 runs (spin-polarised, light settings): from 4.1 min (40 atoms, 96 k-points) to 15 min (80 atoms, 48 k-points) on 32 vCPUs (AMD EPYC), summing to 45 min.", "LDA single point, with its SCF unconverged (40 atoms, 96 k-points, spin-polarised, light settings): 2.8 min on 16 vCPUs (AMD EPYC).", "LDA single point with band energies (40 atoms, 288 k-points, bands at 147 k-points, spin-polarised): 3.9 min on 16 vCPUs (Intel Xeon).", "Together these used 44 vCPU-hours."]}}